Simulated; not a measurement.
{"formula": "K3SrCe2S6", "space_group": "C2/m", "property": "Bader charges", "method": {"name": "r²SCAN+rVV10, with Bader's analysis of the density", "program": "our DFT code", "known_error": "In our tests on over 100 crystals, our DFT code's and VASP's mean charges of an element differed by 0.01 e in the median, and by about 0.3 e at most, in perchlorates, where our DFT code's match a calculation with all the electrons."}, "notes": ["A Bader charge is not an oxidation state: in a salt it's usually smaller, and in an alloy it also counts how the atoms share the space.", "Our own script averages the atoms' charges, and gives any maximum of the density on a bond between two like atoms of a non-metal or metalloid to those atoms.", "Electrons between the atoms, as in an electride, count as an atom's unless the density has a maximum there.", "The remaining notes are on the crystal's structure and ground state.", "r²SCAN leaves the 4f electron of trivalent Ce at the Fermi level, which can make an insulator a metal. A partly filled 4f shell has several states in r²SCAN, and a calculation can end in one that is up to 0.1 eV per atom above the lowest.", "r²SCAN+rVV10 can give a metal moments that are too large, or that the real one lacks, and can choose the wrong order."], "caution": "The crystal's structure or ground state is in some doubt; see the notes after the results.", "structure": {"cell": {"a": 7.283, "b": 12.611, "c": 7.639, "beta": 108.6}, "sites": [["K", "2a", 0, 0, 0], ["K", "4g", 0, 0.3378, 0], ["Sr", "2d", 0, 0.5, 0.5], ["Ce", "4h", 0, 0.1673, 0.5], ["S", "4i", 0.2178, 0, 0.7084], ["S", "8j", 0.2458, 0.3238, 0.709]], "relaxed_in": "r²SCAN+rVV10", "starting_structure": "a calculated one from the Alexandria database"}, "values": {"mean_charges_e": {"K": 0.81, "Sr": 1.52, "Ce": 1.96, "S": -1.31}, "mean_basin_volumes_Å3": {"K": 21.3, "Sr": 18.8, "Ce": 19.5, "S": 35.1}}, "ground_state": {"method": "r²SCAN+rVV10", "program": "our DFT code", "energy_above_hull_meV_per_atom": 0, "magnetic_order": "antiferromagnetic", "kind_of_order_is_decided_in_this_method": false}, "notes_on_the_results": {"notes": ["The remaining notes are on the crystal's structure and ground state.", "The magnetic order is undecided, since the states that were compared may fill their orbitals differently.", "The ground state's Fermi level lies less than 0.1 eV above a gap of about 1.3 eV, with 2 electrons between them for every 24 atoms, and less than 0.1 eV below a gap of about 0.6 eV, with 2 holes between them for every 24 atoms."]}, "run_times": {"this_property": ["Our DFT code, r²SCAN+rVV10 single point with Bader charges (24 atoms, 144 k-points, spin-polarised): 3.9 min on 16 vCPUs (Intel Xeon)."]}}